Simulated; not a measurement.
{"material": "amorphous Ga₇Te₇₈Se₁₅", "family": "infrared chalcogenide glasses", "design": {"base": "Te", "second": "Ga", "second_percent": 7, "third": "Se", "third_percent": 15, "fourth": null, "fourth_percent": 0}, "nominal_atomic_percent": {"Ga": 7.0, "Se": 15.0, "Te": 78.0}, "method": "One cell of this glass, which learned potentials quenched from the melt and DFT then relaxed. One cell's values scatter about the glass's. The melts were cooled under a load, which was chosen to bring six trial glasses near their measured densities. So fast a quench leaves more disorder than a real glass has, and the composition may really crystallise or unmix. VASP then calculated the cells in r²SCAN+rVV10 at one k-point, without spin. A cell counts as relaxed if no force is over 0.15 eV/Å. A learned potential proposes how the ions follow a strain or a field, and directions in which it slides are pinned. That can leave one cell's modulus a fifth too high. The moduli are Voigt's averages, an upper bound. Neighbours are counted within 0.4 Å of the sum of their covalent radii but not across four-membered rings, and their means are over the atoms. The mean bond length averages each kind of bond's median. The formation energy is from the elements' crystals and molecules, whose runs had their own cutoff and k-meshes, with no correction. The electrons' responses are plain r²SCAN's. The spectrum is of independent electrons on a finer mesh, with the empty bands raised by HSE06's shift. Tauc's line is fitted where α is 100,000 to 400,000 per cm. The index is at 1550 nm, from that spectrum alone. The index leaves out the defects' absorption, below the Tauc gap or under 0.25 eV in r²SCAN. A nearly gapless cell's index can be a fifth from the others'.", "check_against_measurements": {"summary": "Against measurements on chalcogenide films and glasses, this method's mean error, and its root-mean-square error in a change, were: density 3% low and 4% (32 cases, and 1 with no value); Young's modulus 14% low and 20% (32 cases); index 7% high and 11% (18 cases); dielectric constant κ 4% high and 24% (8 cases, and 2 with no value); Tauc gap 22% low and 29% (27 cases). Over amorphous materials of all sorts, they were 1% high and 2% for 50 bond lengths, and 1% high and 13% for 53 coordination numbers. Between like materials the Tauc gap did no better than predicting no change. There were too few cases to judge dielectric constant κ. No formation energy or thermal conductivity was compared.", "properties": {"density": {"bar": "met", "least_change_taken_as_resolved": "10%"}, "Young's modulus": {"bar": "missed, with an error in a change of 20%, against a bar of 13% and 44% for predicting no change", "least_change_taken_as_resolved": "22%"}, "refractive index": {"bar": "missed, with an error in a change of 11%, against a bar of 3.5% and 22% for predicting no change", "least_change_taken_as_resolved": "13%"}, "mean bond length": {"bar": "missed, with an error in a change of 2.7% among films, against a bar of 2% and 22% for predicting no change", "least_change_taken_as_resolved": "4%"}, "mean coordination number": {"bar": "missed, with an error in a change of 13% (15% among films), against a bar of 10% and 69% for predicting no change", "least_change_taken_as_resolved": "17%"}}, "failed": {"Tauc gap, between like materials": "an error in a change of 29%, against a bar of 9% and 24% for predicting no change"}}, "atoms_in_the_cell": {"Ga": 6, "Se": 15, "Te": 77}, "density_g_per_cm3": 5.48, "youngs_modulus_gpa": 18.027, "mean_coordination": 2.367, "mean_bond_length_angstrom": 2.731, "formation_energy_ev_per_atom": 0.008, "bulk_modulus_gpa": 15.376, "shear_modulus_gpa": 6.909, "failures": [], "structure_from_the_learned_potential": {"cubic_cell_side_angstrom": 14.863, "positions_angstrom": {"Ga": [[13.226, 7.405, 4.478], [1.712, 10.368, 6.669], [13.264, 9.434, 7.698], [14.453, 10.857, 4.379], [2.662, 13.426, 8.492], [4.106, 9.827, 8.574]], "Se": [[1.906, 8.874, 8.515], [5.218, 8.172, 7.196], [14.598, 13.077, 3.433], [14.302, 11.382, 6.781], [10.853, 9.741, 7.573], [8.458, 3.987, 3.545], [11.642, 4.328, 0.851], [11.16, 6.21, 3.853], [13.605, 9.519, 10.093], [1.793, 9.933, 4.321], [3.726, 11.763, 7.055], [13.948, 11.857, 12.919], [13.902, 7.308, 6.787], [12.706, 9.542, 3.477], [5.088, 11.036, 10.368]], "Te": [[2.495, 5.352, 8.178], [8.425, 7.569, 12.395], [10.256, 13.065, 7.339], [14.845, 5.779, 3.193], [1.163, 12.354, 10.347], [7.705, 12.532, 0.513], [8.017, 2.606, 7.362], [3.114, 3.424, 11.918], [4.709, 9.806, 1.285], [6.063, 4.552, 6.768], [13.939, 13.864, 9.358], [9.825, 4.146, 5.69], [12.488, 11.25, 0.055], [10.282, 13.515, 14.089], [8.518, 6.744, 9.066], [2.39, 6.408, 11.205], [7.524, 3.525, 11.063], [2.034, 6.962, 14.042], [7.621, 8.87, 7.549], [14.537, 9.303, 0.951], [14.809, 3.594, 13.228], [0.458, 1.897, 0.824], [0.823, 3.095, 9.432], [13.07, 3.317, 3.953], [7.657, 13.103, 8.204], [4.379, 1.799, 5.698], [8.834, 10.258, 2.044], [8.098, 4.284, 0.276], [10.563, 0.842, 10.849], [5.34, 13.852, 13.426], [10.455, 9.654, 13.557], [11.164, 6.812, 7.958], [5.936, 3.891, 13.424], [12.206, 2.842, 13.705], [10.241, 0.616, 1.212], [14.145, 1.198, 11.085], [7.67, 1.272, 0.254], [14.794, 14.274, 14.278], [10.849, 12.561, 10.832], [5.195, 6.916, 10.864], [4.544, 0.2, 9.32], [5.293, 12.64, 2.229], [4.753, 4.087, 9.248], [11.063, 9.725, 10.422], [7.129, 0.301, 5.806], [0.997, 14.596, 6.868], [5.22, 9.276, 12.344], [1.71, 12.832, 0.939], [3.42, 0.458, 11.817], [4.901, 7.222, 14.787], [0.921, 9.485, 13.296], [12.127, 13.684, 3.2], [1.874, 3.55, 5.673], [6.089, 1.402, 2.522], [10.359, 5.54, 12.172], [12.573, 7.146, 12.68], [4.517, 4.745, 3.358], [9.12, 12.03, 4.145], [11.61, 4.026, 8.752], [8.158, 11.86, 10.803], [3.047, 7.099, 3.836], [7.802, 0.764, 11.076], [3.682, 4.153, 0.759], [10.958, 0.865, 7.966], [0.529, 1.702, 3.968], [7.941, 7.224, 0.33], [9.471, 8.082, 4.316], [11.304, 1.095, 4.726], [13.935, 3.421, 7.236], [3.334, 11.916, 13.691], [2.883, 14.493, 4.77], [6.391, 12.283, 4.771], [13.234, 6.398, 0.716], [7.177, 6.362, 3.627], [14.177, 5.45, 10.992], [3.412, 1.413, 1.238], [5.267, 8.846, 3.86]]}}, "structure_relaxed_by_dft": {"cubic_cell_side_angstrom": 15.129, "positions_angstrom": {"Ga": [[13.398, 7.523, 4.554], [1.807, 10.629, 6.625], [13.717, 9.527, 7.674], [14.671, 11.066, 4.434], [2.713, 13.728, 8.437], [4.231, 10.095, 8.474]], "Se": [[2.093, 9.027, 8.346], [5.471, 8.483, 7.156], [14.877, 13.245, 3.447], [14.656, 11.566, 6.829], [11.305, 10.007, 7.798], [8.364, 4.058, 3.818], [11.698, 3.989, 1.387], [11.315, 6.385, 3.993], [14.246, 9.421, 10.028], [1.851, 10.326, 4.225], [3.778, 12.084, 6.957], [14.264, 12.087, 13.253], [14.154, 7.349, 6.827], [12.893, 9.725, 3.672], [5.09, 11.266, 10.363]], "Te": [[2.54, 5.349, 8.191], [8.544, 7.65, 13.006], [10.347, 13.534, 7.245], [0.006, 6.103, 3.16], [1.289, 12.583, 10.317], [7.207, 12.464, 0.514], [8.031, 2.669, 7.547], [3.015, 3.29, 12.05], [5.116, 9.832, 1.121], [6.063, 4.652, 7.06], [14.336, 14.192, 9.533], [9.786, 4.225, 5.925], [12.438, 11.7, 15.015], [10.883, 13.8, 13.78], [8.785, 7.239, 9.438], [2.269, 6.508, 11.617], [7.602, 3.516, 11.195], [2.113, 7.17, 14.338], [7.834, 9.194, 7.712], [14.676, 9.655, 1.101], [14.706, 4.016, 13.866], [1.05, 1.794, 0.986], [0.624, 3.19, 9.724], [13.013, 3.292, 3.498], [7.839, 13.227, 8.317], [4.331, 2.197, 5.925], [9.098, 9.908, 2.702], [8.24, 4.161, 0.255], [10.836, 0.89, 10.88], [5.059, 14.206, 13.398], [10.176, 9.795, 13.901], [11.362, 6.909, 8.202], [6.15, 3.779, 13.585], [12.442, 2.556, 14.516], [10.405, 0.289, 0.942], [14.391, 1.22, 11.31], [7.737, 0.259, 0.124], [0.068, 14.59, 14.807], [11.275, 12.435, 10.889], [5.0, 7.05, 10.904], [4.668, 0.1, 9.351], [5.384, 12.879, 2.446], [4.651, 4.041, 9.514], [11.722, 9.579, 10.346], [7.042, 0.345, 5.977], [0.904, 14.989, 7.017], [5.356, 9.44, 12.232], [1.841, 12.898, 0.943], [3.213, 0.424, 11.682], [4.978, 7.261, 15.001], [0.784, 9.734, 13.657], [12.482, 13.983, 2.894], [1.912, 3.802, 5.862], [6.748, 1.067, 2.596], [10.908, 6.044, 12.515], [12.631, 8.124, 13.181], [4.456, 5.11, 3.546], [9.337, 12.276, 4.083], [11.669, 4.208, 9.044], [8.605, 11.865, 10.786], [2.918, 7.636, 3.713], [8.084, 0.784, 11.244], [4.074, 4.179, 0.941], [10.933, 0.97, 8.063], [0.659, 1.642, 3.755], [8.014, 6.902, 0.597], [9.632, 8.138, 4.856], [11.672, 1.015, 4.511], [13.916, 3.413, 7.601], [3.263, 12.135, 13.817], [2.779, 15.127, 4.815], [6.743, 12.496, 5.073], [13.776, 7.038, 0.851], [7.029, 6.393, 3.834], [14.054, 5.807, 11.846], [4.108, 1.464, 1.616], [5.329, 9.11, 3.86]]}}, "run_times": ["melt and quench on a learned NEP in LAMMPS, and an anneal on PET-MAD-S 1.6, 6 runs (97 to 102 atoms): 1,160 to 1,408 s each on 4 vCPUs (AMD EPYC).", "r²SCAN+rVV10 relaxation in VASP, 6 runs (97 to 102 atoms): 1,852 to 3,514 s each on 16 vCPUs (AMD EPYC, Intel Xeon).", "a step, with no result, 4 runs: 119 to 138 s each on 16 vCPUs (AMD EPYC, Intel Xeon).", "r²SCAN+rVV10 elastic constants in VASP, 5 runs (97 to 102 atoms): 1,254 to 3,198 s each on 16 vCPUs (AMD EPYC, Intel Xeon).", "HSE06 levels in VASP, 4 runs (97 to 102 atoms): 217 to 295 s each on 16 vCPUs (AMD EPYC, Intel Xeon).", "r²SCAN optical spectrum in VASP, 4 runs (97 to 102 atoms): 570 to 1,236 s each on 16 vCPUs (AMD EPYC).", "r²SCAN+rVV10 elastic constants in VASP, with no result: 363 s on 16 vCPUs (AMD EPYC)."]}